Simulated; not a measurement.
{"reaction": "Ge(CH2SiMe3)Cl3 → GeCl3 + CH2SiMe3", "what": "Loss of CH2SiMe3 from trichloro(trimethylsilylmethyl)germane as a radical, in the gas", "ligands": {"CH2SiMe3": "trimethylsilylmethyl"}, "about": "Each species is calculated as one uncharged molecule in vacuum, in its lowest form found, whatever its form in a real solid, liquid or vapour. Molecules are chosen to fill series, and some have never been made.", "series": ["Loss of CH2SiMe3 from M(CH2SiMe3)Cl3 as a radical, in the gas", "Loss of X from GeCl3X as a radical, in the gas"], "method": {"program": "The DFT code, in Gaussian basis sets, with all electrons and scalar relativity (X2C).", "structures": "Shapes, conformers and spins were searched with the learned potential OrbMol-v2. The lowest few of each spin were then relaxed in PBE0-D3(BJ), which also gave the harmonic vibrations. That used x2c-TZVPPall on C and H, and the energies' basis on other atoms.", "energies": "Single points on those structures, each with a search for lower electronic states, in x2c-TZVPPall (quadruple zeta from K on) with added diffuse functions, and with no counterpoise correction. Open shells are unrestricted, and so is a singlet where that lowers it. Each species has the spin that is lowest in ωB97M-V, which is the main method. ωB97M(2) is a double hybrid.", "CCSD(T)": "On restricted Hartree–Fock orbitals, in x2c-TZVPPall, plus MP2's change on going to x2c-QZVPPall with added diffuse functions. Hf to Hg instead have cc-pwCVTZ-PP and cc-pwCVQZ-PP, with core potentials. The valence is correlated, with any shells just under it, and the rest is frozen. It isn't extrapolated to a complete basis.", "thermal_terms": "An ideal gas at 1 bar, of rigid rotors with PBE0-D3(BJ)'s unscaled harmonic vibrations. The entropy of modes under about 100 cm⁻¹ is damped by Grimme's formula. Only one conformer counts, so entropies and free energies of floppy molecules are rough. All the methods share these terms, and the spin–orbit shift.", "charges_and_bond_orders": "Intrinsic charges and spin populations come from the DFT code's own form of intrinsic atomic orbitals, and bond orders are Wiberg–Mayer indices in similar orbitals.", "spin_orbit_coupling": "Only degenerate radicals' first-order lowering is counted, from their PBE0 orbitals, or for a free atom from the DFT code's built-in PBE atom."}, "check_against_measurements": "On 36 measured main-group bond enthalpies (nearly all to H, halogens or alkyls, and none of them to Ga or In), ωB97M-V is off by a mean of 10 kJ/mol (3.1%), and passes the marks that were set beforehand. Its changes between like molecules are 18% off, and 40 of the 40 clear ones have the right sign. The other methods' mean errors are PBE0-D3(BJ) 4.7% on 39, r²SCAN-D4 5.4% on 39, ωB97M(2) 3.3%, CCSD(T) 3.3% on 38. Cases that the two ωB97M functionals were probably fitted to don't count for those.", "check_of_the_search": "Of 139 random reactions that were searched again, with 2.5 times the effort and other random starts, 0 of 263 species and 2 of 32 saddles came out over 4 kJ/mol lower. The largest fall in a barrier was 41 kJ/mol (13%). The reaction enthalpies moved by a mean of 0.1 kJ/mol (0.04%). That leaves out 1 whose repeat hadn't ended.", "products_less_reactants": {"enthalpy_at_298_K_kJ_per_mol": {"ωB97M-V": 333.5, "PBE0-D3(BJ)": 324.6, "r²SCAN-D4": 304.0, "ωB97M(2)": 345.1, "CCSD(T)": 343.7}, "agreement": "The 5 values agree on its sign. They span 41 kJ/mol, or 12% of ωB97M-V's.", "its_parts_kJ_per_mol": {"ωB97M-V electronic energy": 346.0, "spin–orbit shift": 0.0, "PBE0-D3(BJ) zero-point energy": -15.0, "heating to 298 K": 2.4}, "PBE0-D3(BJ)_entropy_at_298_K_J_per_mol_K": 204, "ωB97M-V_Gibbs_energy_at_1_bar_kJ_per_mol": {"298 K": 273, "500 K": 230, "700 K": 187}, "D3(BJ)_dispersion's_part_of_PBE0's_value_kJ_per_mol": 20.8}, "the_broken_bond_in_PBE0-D3(BJ)": {"ligand": "CH2SiMe3", "distances_Å": {"Ge–C": 1.913}, "bond_order": 0.91, "relaxed_force_constant_N_per_m": 271, "ligand's_intrinsic_charge_e": -0.14, "ligand's_Bader_charge_e": -0.22, "electronic_energy_to_part_the_unrelaxed_fragments_kJ_per_mol": 373, "their_relaxation_afterwards_kJ_per_mol": {"the rest": -2, "the ligand": -35}}, "ceilings_on_the_rate": {"method": "A rough ceiling, as no path was searched: the equilibrium constant, times the rate at which the two products would rejoin if every collision of hard spheres 5 Å across did so, and at most kT/h. A barrier to rejoining, a change of spin or the need to line up makes the real rate lower, perhaps by powers of ten. It's the forward rate alone, in the high-pressure limit, so a small molecule at a reactor's pressure can be far slower, and a surface far faster. The rates aren't checked against measurements, and an error of 10 kJ/mol changes one 8-fold at 300 °C. The methods share their entropies, whose error can be tenfold too, and isn't in the spread.", "200 °C": {"log10_of_the_rate_per_s": {"ωB97M-V": -16.3, "PBE0-D3(BJ)": -15.3, "r²SCAN-D4": -13.0, "ωB97M(2)": -17.6, "CCSD(T)": -17.4}, "spread_across_methods_in_powers_of_ten": 4.5, "in_ωB97M-V": {"set_by": "the products' parting", "ΔH_kJ_per_mol": 333, "log10_of_the_prefactor_of_exp(−ΔH/RT)_per_s": 20.4}}, "300 °C": {"log10_of_the_rate_per_s": {"ωB97M-V": -9.8, "PBE0-D3(BJ)": -9.0, "r²SCAN-D4": -7.2, "ωB97M(2)": -10.9, "CCSD(T)": -10.8}, "spread_across_methods_in_powers_of_ten": 3.7, "in_ωB97M-V": {"set_by": "the products' parting", "ΔH_kJ_per_mol": 332, "log10_of_the_prefactor_of_exp(−ΔH/RT)_per_s": 20.4}}, "400 °C": {"log10_of_the_rate_per_s": {"ωB97M-V": -5.3, "PBE0-D3(BJ)": -4.6, "r²SCAN-D4": -3.0, "ωB97M(2)": -6.2, "CCSD(T)": -6.1}, "spread_across_methods_in_powers_of_ten": 3.2, "in_ωB97M-V": {"set_by": "the products' parting", "ΔH_kJ_per_mol": 331, "log10_of_the_prefactor_of_exp(−ΔH/RT)_per_s": 20.4}}}, "species": [{"species": "Ge(CH2SiMe3)Cl3", "name": "trichloro(trimethylsilylmethyl)germane", "formula": "C4H11Cl3GeSi", "spin": "singlet", "starts_relaxed": {"by the learned potential": 24, "by DFT, until clearly higher": 3}, "in_PBE0-D3(BJ)": {"bonds_to_the_centre": [{"ligand": "CH2SiMe3", "count": 1, "distances_Å": {"Ge–C": 1.913}, "bond_order": 0.91, "relaxed_force_constant_N_per_m": 271, "ligand's_intrinsic_charge_e": -0.14}, {"ligand": "Cl", "count": 3, "distances_Å": {"Ge–Cl": 2.138}, "bond_order": 0.87, "relaxed_force_constant_N_per_m": 248, "ligand's_intrinsic_charge_e": -0.3}], "angles_degrees": {"C–Ge–Cl": [111, 112, 114], "Cl–Ge–Cl": [106, 107]}, "centre's_charge_e": {"intrinsic": 1.04, "Bader": 1.86}, "dipole_moment_D": 3.5, "highest_filled_level_eV": -8.6, "orbital_gap_eV": 7.29, "zero_point_energy_kJ_per_mol": 374.9, "entropy_at_298_K_J_per_mol_K": 520, "strongest_harmonic_infrared_bands_[cm⁻¹,km/mol]": [[426, 161], [861, 185], [869, 151], [1072, 68], [1278, 80]], "atoms_Å": "Ge 0.000 0.000 0.000; C 4.648 0.888 0.625; Si 3.047 0.075 1.152; C 2.744 0.366 2.972; C 3.093 -1.752 0.768; C 1.667 0.925 0.161; H 4.842 0.727 -0.438; H 4.625 1.965 0.804; H 5.491 0.474 1.184; H 1.797 -0.071 3.292; H 2.720 1.434 3.202; H 3.542 -0.084 3.567; H 3.215 -1.936 -0.301; H 3.934 -2.220 1.287; H 2.181 -2.256 1.092; H 1.989 1.093 -0.871; H 1.435 1.899 0.598; Cl 0.113 -1.558 -1.460; Cl -1.588 1.297 -0.611; Cl -0.651 -0.914 1.824"}}, {"species": "GeCl3", "name": "germanium trichloride", "formula": "Cl3Ge", "spin": "doublet", "⟨S²⟩_in_ωB97M-V": 0.754, "starts_relaxed": {"by the learned potential": 16, "by DFT, until clearly higher": 3}, "in_PBE0-D3(BJ)": {"bonds_to_the_centre": [{"ligand": "Cl", "count": 3, "distances_Å": {"Ge–Cl": 2.149}, "bond_order": 0.96, "relaxed_force_constant_N_per_m": 230, "ligand's_intrinsic_charge_e": -0.26}], "angles_degrees": {"Cl–Ge–Cl": [109]}, "centre's_charge_e": {"intrinsic": 0.78, "Bader": 1.49}, "centre's_intrinsic_spin_population": 0.59, "dipole_moment_D": 1.15, "highest_filled_level_eV": -7.64, "orbital_gap_eV": 2.95, "zero_point_energy_kJ_per_mol": 9.8, "entropy_at_298_K_J_per_mol_K": 336, "strongest_harmonic_infrared_bands_[cm⁻¹,km/mol]": [[128, 3], [162, 4], [379, 9], [418, 183]], "atoms_Å": "Ge 0.000 0.000 0.000; Cl 1.586 -1.138 -0.899; Cl 0.638 2.044 0.179; Cl -0.378 -0.783 1.965"}}, {"species": "CH2SiMe3", "name": "trimethylsilylmethyl radical", "formula": "C4H11Si", "smiles": "[CH2][Si](C)(C)C", "spin": "doublet", "⟨S²⟩_in_ωB97M-V": 0.753}], "run_times": ["search over shapes, conformers and spins, with the learned potential OrbMol-v2, 3 runs (4 to 20 atoms): 15 to 104 s each on 4 vCPUs (AMD EPYC).", "PBE0-D3(BJ) relaxations and vibrations, in the DFT code (20 atoms): 384 s on 8 vCPUs (AMD EPYC).", "single points in four functionals, with PBE0's charges and bond orders, in the DFT code (20 atoms): 158 s on 8 vCPUs (AMD EPYC).", "PBE0-D3(BJ) relaxations and vibrations, in the DFT code, 2 runs (4 to 16 atoms): 125 to 241 s each on 4 vCPUs (AMD EPYC).", "single points in four functionals, with PBE0's charges and bond orders, in the DFT code, 2 runs (4 to 16 atoms): 41 to 114 s each on 4 vCPUs (AMD EPYC).", "CCSD(T) in a triple-zeta basis, and MP2 in a quadruple-zeta one, in the DFT code (20 atoms): 527 s on 32 vCPUs (AMD EPYC).", "CCSD(T) in a triple-zeta basis, and MP2 in a quadruple-zeta one, in the DFT code (4 atoms): 48 s on 8 vCPUs (AMD EPYC).", "CCSD(T) in a triple-zeta basis, and MP2 in a quadruple-zeta one, in the DFT code (16 atoms): 222 s on 16 vCPUs (AMD EPYC).", "PBE0-D3(BJ) single points of the two unrelaxed fragments, in the DFT code (4 atoms): 7 s on 8 vCPUs (AMD EPYC)."]}